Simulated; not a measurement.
{"formula": "ZrSe2", "space_group": "P-3m1", "property": "point defect", "of": {"defect": "Mn on Zr's site"}, "method": {"name": "r²SCAN+rVV10 supercell at one k-point, searched from several starting structures in PBEsol, corrected for its size, and set against HSE06's band edges", "program": "VASP 6.6.1, with our DFT code for the band edges and the permittivity, and pydefect 0.10.1 for the correction", "known_error": "Twenty-nine levels of Ti to Cu, nearly all in tetrahedral semiconductors, were 0.2 eV from measured ones on average, but both in gaps of over 3.5 eV were 0.8 too high; formation energies were 0.5 eV off for Schottky and Frenkel pairs, nearly all in halides, and a like calculation of neutral oxygen vacancies was 0.8 eV off."}, "notes": ["Charges from +3 to −1 were calculated, in a supercell of 54 atoms whose images lie 11.4 Å apart. There, at one mean-value k-point, away from Γ, VASP relaxed 23 defect structures with PBEsol, and then, with r²SCAN+rVV10, the best at each charge that the defect held. A relaxation stops, often at its first step in the second functional, once it is predicted to gain under 4 meV more in the first or 8 meV in the second, and that gain is counted. One that runs out of steps may have up to 50 meV left. The size correction (after Kumagai and Oba) uses a static permittivity of 7 to 58 by axis.", "Where Mn has a partly filled d or f shell, its levels are less sure, since r²SCAN misplaces such a shell.", "Only the nearest neighbours are listed, so longer bonds may be left out."], "caution": "Some of these results are doubtful; see the notes after them.", "values": {"host_band_gap_eV": 0.96, "stable_charges": [0, -1], "transition_levels": [{"charges": "0/-1", "above_valence_band_eV": 0.49, "below_conduction_band_eV": 0.47}], "formation_energy_with_fermi_level_at_valence_band_top_eV": {"0": 0.7, "-1": 1.2}, "formation_energy_with_fermi_level_in_mid_gap_eV": 0.7, "growth_for_these_energies": {"favours_the_defect": "most", "chemical_potentials_from_elements_at_0_K_eV": {"Mn": -1.6, "Zr": -4.18}, "in_equilibrium_with": ["solid ZrSe₃ from the Materials Project", "solid MnSe from the Materials Project"]}, "unpaired_electrons": {"0": 3, "-1": 4}, "capture_of_a_carrier": {"charge_before": -1, "captures": "hole", "zero_phonon_line_eV": 0.5, "relaxation_energy_eV": 0.35, "mean_phonon_energy_meV": 18, "huang_rhys_factor": 19.0, "classical_barrier_to_nonradiative_capture_eV": 0.02, "emission_peak_if_radiative_eV": null, "emission_width_at_300_K_eV": null}}, "structure": {"cell": {"a": 3.788, "c": 6.183}, "sites": [["Zr", "1a", 0, 0, 0], ["Se", "2d", "1/3", "2/3", 0.2537]], "relaxed_in": "r²SCAN+rVV10", "starting_structure": "a calculated one from the Materials Project"}, "ground_state": {"method": "r²SCAN+rVV10", "program": "our DFT code", "energy_above_hull_meV_per_atom": 0, "magnetic_order": "none"}, "notes_on_the_results": {"notes": ["Aligned by the mean electrostatic potential, HSE06's valence-band top lies 0.19 eV below r²SCAN+rVV10's, and its conduction-band bottom 0.18 eV above r²SCAN+rVV10's, whose gap is 0.60 eV with the supercell's settings. Unless it is said below, a deep level stays put while those edges move, so its depth changes by that edge's shift.", "At a charge of 0, with three unpaired electrons and 88% of the atoms' spin on one Mn, it has 6 Se at 2.52 to 2.56 Å, where Zr had 6 Se at 2.69 Å. At a charge of −1, with four unpaired electrons and 91% of the atoms' spin on one Mn, it has 6 Se at 2.53 to 2.69 Å, where Zr had 6 Se at 2.69 Å.", "At a charge of −1 the defect can capture a hole from the valence-band top, which frees 0.50 eV. The atoms then move, by 3.2 amu^½ Å in mass-weighted distance, and give 0.35 eV to phonons, so the emission peaks at 0.15 eV. Of that relaxation, 0.15 eV is the correction for the cell's size, mostly for the ions' polarisation beyond it. The motion and its forces are only those within the cell. By the forces that set off that motion, the phonons' mean energy is 18 meV, and so the Huang–Rhys factor is 19. That makes the band 0.19 eV wide at half its height in the cold, and 0.32 eV at 300 K. The two states' parabolas cross 0.02 eV up, which is the classical barrier to capture without light. Any error in HSE06's gap passes into these energies. Stiff modes rule the phonons' mean energy, so the Huang–Rhys factor is a lower bound. This isn't the light of a transition within Mn's own d or f shells, which wasn't calculated. By these energies so much of what the capture frees goes to phonons that it would hardly give light, so its peak and width are only for information. In our tests in GaN, this method's emission peaks were 0.15 to 0.9 eV too low.", "With the Fermi level at the valence-band top, the formation energy is 2.95 eV at a charge of +3 and 3.08 eV at +1. By these runs those charges are never stable, and in a larger cell the defect may not keep them.", "Elemental Mn is taken as antiferromagnetic, body-centred cubic δ-Mn. That came out below α-Mn, the real form at room temperature, in the collinear magnetic orders that we calculated.", "The remaining notes are on the crystal's structure and ground state.", "At its size, the gap in r²SCAN+rVV10 is typically 20 to 40% too narrow, by our tests, and can be under half the real one."]}, "run_times": {"this_property": ["Our DFT code, r²SCAN single point, 2 runs (3 atoms): 5 s (144 k-points) and 7 s (576 k-points) on 4 vCPUs (Intel Xeon).", "Our DFT code, r²SCAN single point with band energies, 4 runs (3 atoms): from 4 s (320 k-points, bands at 12 k-points) to 9 s (320 k-points, bands at 33 k-points) on 4 vCPUs, summing to 25 s.", "Our DFT code, HSE06 single point with band energies (3 atoms, 240 k-points, bands at 3 k-points): 26 s on 16 vCPUs (AMD EPYC).", "Our DFT code, r²SCAN DFPT Γ-point phonons, permittivity and Born charges with their ground state (3 atoms, 320 k-points, 1,352-point k-mesh for the density and further k-points of its own for the field's response): 45 s on 4 vCPUs (AMD EPYC).", "pydefect, finite-size charge corrections, 22 runs: 2 to 4 s each on 4 vCPUs, summing to 59 s.", "Its runs, timed or not, include those on the perfect crystal, and any on an element, but not those behind its hull of competing phases."]}}